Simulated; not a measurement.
{"formula": "C12H12CuN4O4", "space_group": "C2/c", "property": "refractive index and optical absorption", "method": {"name": "r²SCAN+rVV10 by independent particles, moved to HSE06's gap, without excitons, local fields, phonons or spin–orbit coupling", "program": "dft", "known_error": "We have no test on magnets, and in our tests on 54 other crystals with direct gaps over 1.2 eV, it missed the refractive index measured below the gap by 3% on average."}, "notes": ["The onsets share the error of HSE06's gap. In our tests on nine magnetic oxides of copper, HSE06's gap was always wider than the measured one, by 1.4 eV on average.", "The remaining notes are on the crystal's structure and ground state.", "r²SCAN binds monovalent Cu in oxides too weakly against divalent Cu and the metal, by about 0.1 eV for each Cu atom in our test against measurement. So it makes Cu₂O unstable against CuO and Cu, though the real one is stable.", "Without a U, the gap in r²SCAN+rVV10 of a compound with moments on an open d shell can be several times too narrow.", "r²SCAN+rVV10 can choose the wrong magnetic order, or give one to a crystal that really has none."], "caution": "Some of these results are doubtful; see the notes after them.", "values": {"refractive_index_at_long_wavelengths": 1.75, "electronic_permittivity": 3.07, "refractive_index_at_589_nm": 1.8, "refractive_index_at_589_nm_by_polarisation": {"along b": 1.74, "at 33° from a": 1.76, "at 36° from c": 1.88}, "birefringence_at_long_wavelengths": 0.131, "birefringence_at_589_nm": 0.14, "abbe_number": 21, "onset_of_direct_absorption_at_1_per_μm_eV": 3.09, "onset_above_band_gap_eV": 0.0, "onset_of_direct_absorption_at_10_per_μm_eV": 4.91, "direct_absorption_at_589_nm_per_μm": 0, "efficiency_of_an_ideal_solar_cell_0.5_μm_thick_by_direct_absorption_percent": 3.0}, "structure": {"cell": {"a": 13.55, "b": 10.87, "c": 8.394, "beta": 93.74}, "sites": [["Cu", "4e", 0, 0.1727, 0.25], ["C", "8f", 0.0492, 0.3481, 0.0086], ["C", "8f", 0.0473, 0.0245, 0.5479], ["C", "8f", 0.1048, 0.4209, 0.9146], ["C", "8f", 0.1829, 0.311, 0.1901], ["C", "8f", 0.2041, 0.441, 0.9635], ["C", "8f", 0.2432, 0.3871, 0.1012], ["O", "8f", 0.0807, 0.0377, 0.1661], ["O", "8f", 0.0848, 0.1221, 0.502], ["N", "8f", 0.0862, 0.2939, 0.1442], ["N", "8f", 0.2208, 0.2553, 0.3234], ["H", "8f", 0.0282, 0.3303, 0.5225], ["H", "8f", 0.072, 0.4625, 0.8066], ["H", "8f", 0.1821, 0.1907, 0.3798], ["H", "8f", 0.1803, 0.0996, 0.8564], ["H", "8f", 0.2074, 0.2306, 0.6424], ["H", "8f", 0.251, 0.4963, 0.8925]], "relaxed_in": "r²SCAN+rVV10", "starting_structure": "a measured one from the Crystallography Open Database"}, "ground_state": {"method": "r²SCAN+rVV10", "program": "dft", "energy_above_hull_meV_per_atom": 189, "magnetic_order": "ferromagnetic", "kind_of_order_is_decided_in_this_method": false}, "notes_on_the_results": {"notes": ["Every transition is moved up by 1.60 eV, which makes the least direct gap 3.09 eV, as in HSE06. That is also its band gap.", "The transition across r²SCAN+rVV10's least direct gap, at Γ, is weak: its Kane energy 2|p|²/m is 0.08 eV, as a mean over polarisations. The first transition at that point whose mean Kane energy is 1 eV or more lies 1.82 eV higher.", "Some polarisation reaches 1 per μm at 3.09 eV, but from 3.87 to 4.21 eV none does, and only at 4.71 eV do they all. The first polarisation lies at 7° from c and the last perpendicular to the ab plane, 12° apart. In between, the strongest absorption falls back to 0.00 per μm, at 4.08 eV.", "Up to 10 eV, the mean ε₂, smoothed by 0.1 eV, has peaks of 2.4 at 5.2 eV, 6.2 at 6.3 eV, 2.2 at 8.1 eV and 1.5 at 9.7 eV.", "Sunlight (AM1.5G) offers 1.4 mA/cm² above the band gap of 3.09 eV, of which a film 500 nm thick on a mirror, with no reflection at its front, absorbs 1.2. With only the radiative loss of a perfect absorber with that gap, a film's efficiency would be 3.0%. That is as uncertain as the absorption near the edge.", "The shift exceeds the gap that it corrects, so the strength of the absorption near the edge is uncertain. Where that absorption is strong, the index is uncertain too, even at long wavelengths. In a magnet one shift for all transitions is crude, and those within an ion's own shell, which colour many such crystals, are missing. Local fields would lower the index and the absorption most for light polarised perpendicular to its chains.", "A weaker band lies below the main absorption, and the onset at 1 per μm may be either's.", "The remaining notes are on the crystal's structure and ground state.", "Its volume ends 6% smaller than in the measured structure from which it began. The calculation leaves out thermal and zero-point expansion.", "The magnetic order is undecided, since the lowest states are too close to rank with confidence."]}, "run_times": {"this_property": ["HSE06 single point with band energies (66 atoms, 18 k-points, bands at 4 k-points, spin-polarised): 59 s on 32 vCPUs (AMD EPYC).", "r²SCAN+rVV10 single point with independent-particle optics (66 atoms, 72 k-points, 278 bands, k·p interpolation between the k-points, spin-polarised): 1.9 min on 16 vCPUs (AMD EPYC).", "r²SCAN+rVV10 single point with independent-particle optics (66 atoms, 72 k-points, 1 k-point for the optics, 78 empty bands, spin-polarised): 2.2 min on 16 vCPUs (AMD EPYC).", "Together these used 98 vCPU-minutes."]}}